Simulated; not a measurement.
{"fragment": "IrF6", "formula": "IrF6", "covered_by": "CO*, 6 in the cell, or 5.8 a nm²", "face": "Ir(111)", "about": "Part of a network of reactions for the thermal atomic layer deposition of Ir on itself. The slab was cut from the crystal at rev-vdW-DF2's lattice (a = 3.859 Å), and is 11.1 Å thick, with its lowest 67% of atoms held. In rev-vdW-DF2's tests of this slab with Cl, CO and an adatom, a finer k-mesh than the energies' moved an energy of adsorption by up to 0.02 eV (1.0%), a wider cell (where the site was the same) by 0.05 eV (2.3%), and more held layers by 0.06 eV (2.9%), where the percentages are of those energies' mean size.", "method": "Plane-wave PAW DFT in our DFT code. rev-vdW-DF2 made the structures and vibrations, from starts that learned potentials proposed, and r²SCAN+rVV10, optB88-vdW and RPBE are single points on those structures. optB88-vdW is close kin to rev-vdW-DF2, so their agreement shows little. RPBE has no dispersion, so it binds large fragments too weakly, to the slab and to each other. A star marks what is adsorbed. Energies are electronic, with no zero-point energy unless they say so. PET-MAD ran with D3 dispersion. The slab is Ir96, with its lowest 64 atoms held, in a cell of 1.03 nm² by 27.5 Å, with a dipole correction. Its k-mesh is 2×2 shifted for structures and 3×3 shifted for energies, which are extrapolated from a Gaussian smearing of 0.2 eV. Each energy had a search for lower electronic states. rev-vdW-DF2's also tested for a magnet, and the other methods have spin only where it found one. In a bond or a structure the slab's atoms are marked (s) and the layer's (l), and z is from the slab's highest atom under the layer alone. Atoms count as bonded within 1.22 times the sum of their covalent radii plus 0.1 Å, and hollows of different stacking aren't told apart. Wavenumbers are with the slab held still, so by the reduced mass the stretch of a bond to one of its atoms is too low, by up to about half where that atom is much the lighter. The layer is held still too, so the stretch of a heavy atom's bond to one of its light atoms can be several times too low. The layer's copies are spectators, and whatever the equation names is added to them. Every structure has that same count, which stay whole on the slab but are arranged anew, and its energy is taken against the layer alone, as its own search arranged it, which needn't be the lowest way. What is added can squeeze the spectators into the rest of a small cell, which can cost more than on a wide face at this coverage. Only a metal atom that is added, bare or in a complex, may bond to spectators, and not if one of its ligands is their like. Any other bond to one counts as another species, and so as another step. Whether such a layer would form, or last at a process's temperature, isn't tested here.", "the_layer_alone_in_rev-vdW-DF2": {"copies_by_their_bonds": {"C to 1 Ir": 6}}, "known_errors": ["Against 9 binding energies of H, O and small molecules on Ru, Rh and Ir, derived from measurements, the mean absolute error was 0.33 eV (29% of the mean size) in rev-vdW-DF2, 0.49 (43%) in r²SCAN+rVV10, 0.33 (29%) in optB88-vdW and 0.29 (25%) in RPBE. In rev-vdW-DF2, all of them were too strong. RPBE's error is mostly that of NH₃ and two alkanes, which it binds too weakly or not at all. In rev-vdW-DF2, 7 differences between them of over 0.2 eV (0.61 on average) were 25% off, and 100% had the right sign. So rev-vdW-DF2 missed our pass mark (0.2 eV and 25%, with differences under 50% off and 85% right in sign). Trends between faces are barely tested. No measured case had a halogen, a precursor or a large ligand, or was on Mo or a compound.", "In all 26 whole reactions that were checked against tabulated enthalpies (of metal halides, carbonyls and RuO₄), all four methods put the way from the gaseous precursor to the film too far uphill, by a mean 1.6 to 1.9 eV a molecule (47% to 57% of the mean size). Their spread doesn't show this error, and how it's shared among the steps is unknown.", "That check is of clean faces. Among spectators only two values were checked, water's binding among O on Ru and CO's barrier to burning among O on Rh (with 0.44 of a layer, against the measured 0.5), and the mean absolute error was 0.18 eV (20% of the mean size) in rev-vdW-DF2, 0.33 (37%) in r²SCAN+rVV10, 0.18 (21%) in optB88-vdW and 0.27 (30%) in RPBE. These are too few for a pass.", "A lower arrangement may exist. A fragment that is no step's reactant has seldom had such a start.", "Of 161 random states and tops on covered faces, a search twice as long from another seed found one lower by over 0.1 eV for 29 (18%), by 1.12 eV at most, and only a higher one for 25. It found one for 1 of the 2 that had none.", "In 14 random cases with no spin in the narrower cells, VASP's r²SCAN+rVV10 gave the saddles' heights over their two ends within 0.008 eV of this program's on average (1.0% of their mean size), and 0.04 eV at worst."], "search": "The learned potential PET-MAD relaxed 56 starts, and then 32 changes to the lowest. The starts brought the free molecule down onto the layer or into a hole in it, or took its poses from the clean face, so a lower form may lie behind a barrier. One more had DFT's state on the clean face, held while the spectators settled. Another learned potential relaxed the lowest again. DFT relaxed 6 of the proposed structures.", "reaction": "IrF6(g) → IrF6*", "its_energy_eV": {"covered": {"rev-vdW-DF2": -2.28, "r²SCAN+rVV10": -3.0, "optB88-vdW": -2.52, "RPBE": -0.24, "range": "2.76 eV, 137% of their mean size (0.72 eV without RPBE)", "signs": "agree"}, "clean": {"rev-vdW-DF2": -2.34, "r²SCAN+rVV10": -2.91, "optB88-vdW": -2.52, "RPBE": -1.21}}, "rise_from_the_clean_face_eV": {"rev-vdW-DF2": 0.06, "r²SCAN+rVV10": -0.09, "optB88-vdW": 0.01, "RPBE": 0.97, "range": "1.06 eV, 375% of their mean size (0.15 eV without RPBE)", "signs": "differ"}, "entrance": "PET-MAD pressed the molecule through the layer onto the slab and lifted it off in several ways, and DFT relaxed only the highest point of the lowest one or two, with the height of its centre held and springs that keep its bonds from stretching far, which can raise it. A point whose layer then moved by over 0.8 Å is passed over, so the easiest way in may be lower. It lay 5.0 Å from the slab, and at -0.44 eV against the free molecule in rev-vdW-DF2. So no clear barrier over the gas was seen, but the potential may hide one further in.", "in_rev-vdW-DF2": {"bonded": "Ir to 1 Ir; F to 1 Ir (×3)", "bonded_on_the_clean_face": "F to 1 Ir (×3)", "bonds_to_the_slab_Å": {"Ir1–Ir(s)": [2.63], "F4–Ir(s)": [2.1], "F5–Ir(s)": [2.1], "F7–Ir(s)": [2.1]}, "own_bonds_Å": {"Ir1–F2": 1.89, "Ir1–F3": 1.89, "Ir1–F4": 2.18, "Ir1–F5": 2.18, "Ir1–F6": 1.89, "Ir1–F7": 2.18}, "bader_charge_e": -1.44, "bader_charges_e": {"Ir1": 1.79, "F2": -0.49, "F3": -0.49, "F4": -0.59, "F5": -0.59, "F6": -0.49, "F7": -0.59}, "work_function_eV": {"the_layer_alone": 6.11, "with_it": 7.06}, "wavenumbers_cm-1": "65 65 107 108 109 111 199 215 215 238 239 275 279 284 286 405 413 413 608 608 617", "to_the_nearest_spectators_Å": ["F5–C(l) 2.89", "F7–C(l) 2.90", "F4–C(l) 2.90"], "structure_Å": "Ir1 0.00 0.00 2.39; F2 -0.82 1.40 3.36; F3 -0.80 -1.40 3.37; F4 1.04 1.82 1.78; F5 -2.09 -0.02 1.79; F6 1.62 0.01 3.36; F7 1.06 -1.80 1.79; Ir(s) 0.00 0.01 -0.24; Ir(s) 1.34 2.33 -0.24; Ir(s) -2.69 0.01 -0.23; Ir(s) 1.33 -2.32 -0.23; C(l) -3.88 -2.29 1.83; C(l) 3.92 -2.21 1.84; C(l) -0.04 4.51 1.83"}, "notes": ["IrF6* is bound differently on the clean face (F to 1 Ir (×3)), so the two faces' values are of unlike states."], "run_times": ["a search for a fragment's layers with the learned potential PET-MAD (136 atoms): 3,047 s on 16 vCPUs (AMD EPYC).", "anneals by molecular dynamics, and relaxations with a learned potential, and not DFT (108 atoms): 97 s on one shared H100.", "relaxations with a learned potential, and not DFT, 2 runs (108 to 115 atoms): 1 s each on one shared H100.", "rev-vdW-DF2 relaxation of a slab in our DFT code, 11 runs (108 to 115 atoms): 97 to 608 s each on 16 vCPUs (AMD EPYC, Intel Xeon).", "rev-vdW-DF2 single point on a slab in our DFT code, with a search for lower electronic states, 5 runs (108 to 115 atoms): 54 to 840 s each on 16 vCPUs (AMD EPYC, Intel Xeon).", "a search for a fragment's poses with the learned potential PET-MAD (103 atoms): 430 s on 16 vCPUs (AMD EPYC).", "a search for a fragment's poses among spectators with the learned potential PET-MAD (115 atoms): 1,168 s on 16 vCPUs (Intel Xeon).", "a search for spectators' places around a held fragment with the learned potential PET-MAD (115 atoms): 127 s on 16 vCPUs (AMD EPYC).", "r²SCAN+rVV10 single point on a slab in our DFT code, with a search for lower electronic states, 3 runs (108 to 115 atoms): 230 to 340 s each on 16 vCPUs (AMD EPYC).", "optB88-vdW single point on a slab in our DFT code, with a search for lower electronic states, 3 runs (108 to 115 atoms): 79 to 380 s each on 16 vCPUs (AMD EPYC, Intel Xeon).", "RPBE single point on a slab in our DFT code, with a search for lower electronic states, 3 runs (108 to 115 atoms): 45 to 118 s each on 16 vCPUs (AMD EPYC, Intel Xeon).", "rev-vdW-DF2 single point on a slab in our DFT code, with a search for lower electronic states, 2 runs (115 atoms): 559 to 673 s each on 32 vCPUs (AMD EPYC).", "rev-vdW-DF2 force constants of an adsorbate by finite differences in our DFT code, 2 runs (115 atoms): 427 to 1,848 s each on 16 vCPUs (AMD EPYC, Intel Xeon).", "rev-vdW-DF2 relaxation with a molecule's height held in our DFT code, with the learned potential PET-MAD choosing the steps, 2 runs (115 atoms): 408 to 942 s each on 16 vCPUs (AMD EPYC, Intel Xeon).", "r²SCAN+rVV10 single point on a slab in our DFT code, with a search for lower electronic states (115 atoms): 628 s on 32 vCPUs (AMD EPYC).", "optB88-vdW single point on a slab in our DFT code, with a search for lower electronic states (115 atoms): 777 s on 32 vCPUs (Intel Xeon).", "RPBE single point on a slab in our DFT code, with a search for lower electronic states (115 atoms): 534 s on 32 vCPUs (Intel Xeon)."]}